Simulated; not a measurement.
{"formula": "CsCe2S6", "space_group": "Amm2", "property": "magnetic moments under pressure", "method": {"name": "r²SCAN+rVV10, from cells of slightly less and more volume with the shape and atoms relaxed, at 0 K", "program": "dft", "known_error": "In our tests of r²SCAN on three strongly magnetic metals, the net moment's fall with pressure was within 12% of the measured one in two of them, but three times too small in YFe₂, and in 29 crystals whose d ln m/d ln V was 1 or more, another meta-GGA found no magnetic order in half, and typically differed by a factor of two in the rest."}, "notes": ["The remaining notes are on the crystal's structure and ground state.", "r²SCAN leaves the 4f electron of trivalent Ce at the Fermi level, which can make an insulator a metal. A partly filled 4f shell has several states in r²SCAN, and a calculation can end in one that is up to 0.1 eV per atom above the lowest.", "r²SCAN+rVV10 can give a metal moments that are too large, or that the real one lacks, and can choose the wrong order."], "caution": "Some of these results are doubtful; see the notes after them.", "structure": {"cell": {"a": 5.442, "b": 4.098, "c": 22.528}, "sites": [["Cs", "2a", 0, 0, 0], ["Ce", "2a", 0, 0, 0.1974], ["Ce", "2b", 0.5, 0, 0.8183], ["S", "2a", 0, 0, 0.7826], ["S", "2b", 0.5, 0, 0.2337], ["S", "4c", 0.1919, 0, 0.6206], ["S", "4c", 0.3089, 0, 0.3955]], "relaxed_in": "r²SCAN+rVV10", "starting_structure": "a guess, made by putting other elements into another crystal's structure, and relaxing or resizing it with learned potentials"}, "values": {"log_moment_slope_with_log_volume": 0.33, "hydrostatic_bulk_modulus_GPa": 37.3}, "ground_state": {"method": "r²SCAN+rVV10", "program": "dft", "energy_above_hull_meV_per_atom": 0, "magnetic_order": "ferromagnetic", "kind_of_order_is_decided_in_this_method": false}, "notes_on_the_results": {"notes": ["With 2% less and more volume (steps of 0.02 in ln V), and the shape and atoms relaxed, in the same magnetic order, the pressure changes by +0.79 and −0.70 GPa, which is a bulk modulus of 37.3 GPa. Each 1% of volume changes a by 0.36%, b by 0.22% and c by 0.42%.", "The integral of the spin density's size, which is 0.14 μB per atom, changes by −0.66% when squeezed and by +0.65% when stretched, so d ln m/d ln V is 0.33. The net moment doesn't change.", "Its elastic constants didn't settle whether the structure is mechanically stable, and these results are for it with its symmetry kept.", "The remaining notes are on the crystal's structure and ground state.", "The magnetic order is undecided, since the lowest states are too close to rank with confidence."]}, "run_times": {"this_property": ["r²SCAN+rVV10 relaxation in a fixed cell, 6 runs (9 atoms, 384 k-points, spin-polarised): from 3.4 min (3 steps) to 14 min (5 steps) on 16 vCPUs (Intel Xeon), summing to 34 min."]}}